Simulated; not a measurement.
{"material": "amorphous Si₃₆Al₃₅Hf₂₉ oxynitride with 20% N", "nominal_atomic_percent": {"Al": 13.16, "Hf": 10.91, "N": 12.48, "O": 49.91, "Si": 13.54}, "how_its_cells_were_made": "The learned potential PET-MAD-S 1.6 cooled 6 melts of about 101 atoms (starting temperature 4000 to 4400 K) at 88 to 98 K/ps, with its pressure corrected to DFT's, to 45% of their starting temperature, and then to 300 K in a few ps. VASP, in r²SCAN+rVV10 without spin, then relaxed each glass's atoms and volume at 0 K. Springs kept the hot anions from pairing. So fast a quench leaves more disorder than a real glass has, and the composition may really crystallise or unmix.", "cell": "Number 4 of 6. One cell's values scatter about the glass's.", "atoms_in_the_cell": {"Al": 13, "Hf": 11, "N": 13, "O": 50, "Si": 14}, "structure": {"method": "A learned potential's quench, last relaxed in r²SCAN+rVV10 by our DFT code.", "cubic_cell_side_angstrom": 10.712, "positions_angstrom": {"Al": [[6.02, 2.42, 5.75], [3.57, 6.79, 9.92], [10.15, 8.6, 8.06], [4.17, 4.97, 3.63], [8.6, 7.33, 9.76], [4.31, 9.66, 8.4], [4.46, 7.5, 2.54], [4.6, 10.22, 1.78], [7.0, 8.21, 6.93], [6.03, 10.14, 4.4], [9.84, 5.39, 8.05], [9.92, 2.59, 4.99], [1.7, 9.38, 2.44]], "Hf": [[6.51, 5.08, 1.45], [4.17, 6.97, 6.55], [9.78, 10.45, 3.48], [3.3, 3.1, 5.93], [10.34, 0.72, 0.24], [4.13, 2.17, 2.73], [7.87, 9.71, 1.08], [9.56, 6.92, 1.93], [1.01, 3.5, 2.63], [9.64, 4.03, 0.02], [7.25, 7.34, 4.02]], "N": [[0.44, 5.24, 1.76], [1.11, 9.66, 4.25], [7.96, 3.62, 1.27], [6.7, 2.49, 9.05], [1.63, 0.88, 10.34], [6.51, 6.71, 5.93], [8.99, 6.26, 3.84], [4.78, 2.41, 7.08], [8.62, 0.69, 2.02], [10.37, 2.53, 1.36], [7.46, 9.28, 5.44], [4.41, 5.07, 5.54], [5.93, 9.34, 0.98]], "O": [[2.64, 0.62, 3.01], [2.8, 8.02, 5.66], [5.0, 3.96, 2.27], [5.25, 0.3, 8.84], [5.43, 8.61, 3.72], [8.71, 2.7, 3.74], [0.33, 10.32, 1.81], [8.14, 0.11, 10.13], [2.8, 3.64, 3.74], [4.84, 2.51, 4.51], [3.84, 2.46, 9.59], [7.0, 3.85, 5.63], [9.02, 5.95, 0.22], [9.31, 0.61, 5.28], [2.65, 10.07, 8.17], [0.31, 8.68, 6.6], [1.74, 3.79, 6.88], [3.38, 8.94, 2.05], [2.54, 1.21, 5.6], [9.35, 2.14, 9.61], [8.36, 8.42, 8.04], [6.68, 0.85, 5.4], [0.06, 4.21, 4.41], [0.91, 7.78, 2.04], [4.83, 6.85, 0.75], [9.94, 2.89, 6.69], [5.25, 8.66, 7.26], [9.2, 8.45, 0.32], [0.48, 1.62, 4.0], [9.78, 5.68, 6.39], [6.05, 4.83, 10.29], [6.0, 4.93, 7.78], [3.04, 6.26, 2.72], [2.22, 6.48, 0.16], [5.53, 6.17, 3.24], [2.56, 2.87, 1.28], [3.51, 6.42, 8.26], [5.37, 0.42, 3.09], [1.02, 1.52, 7.91], [8.1, 0.59, 7.6], [4.3, 8.46, 9.75], [4.13, 0.97, 0.92], [0.06, 10.02, 9.03], [0.15, 4.12, 8.84], [6.84, 7.5, 9.82], [7.43, 6.92, 1.92], [10.14, 6.96, 8.83], [0.73, 6.86, 4.71], [8.37, 4.71, 8.88], [8.74, 8.85, 2.92]], "Si": [[6.8, 4.23, 8.99], [8.74, 2.42, 2.17], [1.22, 8.28, 5.36], [5.64, 8.08, 10.67], [1.76, 0.59, 4.38], [2.96, 1.81, 0.08], [7.99, 0.09, 6.07], [1.72, 6.38, 1.67], [1.44, 0.21, 8.77], [10.22, 5.73, 4.86], [0.53, 3.03, 7.62], [5.09, 1.9, 8.64], [6.1, 5.07, 6.15], [8.0, 1.35, 9.06]]}}, "density": {"method": "The volume that VASP's r²SCAN+rVV10 gave after the learned potential's quench.", "known_error": "It was 4% from the measured density (root mean square) in 45 oxide glasses and dense films.", "g_per_cm3": 4.98}, "thermal_conductivity": {"method": "Calculated by the harmonic theory of Allen and Feldman, in r²SCAN+rVV10 without spin, by our plane-wave PAW DFT code. That relaxed the cell's atoms again at its volume, to 0.003 eV/Å, and found its force constants by perturbation theory, at 500 eV and Γ. They were interpolated to 4×4×4 wavevectors, with the long-ranged forces of the Born charges. A mode's diffusivity sums its couplings to the others by the heat flux, and we gave that sum's delta function a Gaussian's standard deviation of 1.4 meV, which is four spacings of the lower half of the modes. The modes have Bose–Einstein statistics, and the structure is frozen at every temperature. Anharmonicity, the long free paths of sound waves, any electrons' heat and a film's interfaces are left out.", "known_error": "It usually reads low, and it failed its check on films. For about 55 bulk oxide glasses at room temperature, it gave a median 0.8 of the measured value, and 0.65 to 1.1 for eight in ten. About a quarter of those were measured as diffusivities, which we multiplied by our own heat capacities. For 19 oxide and nitride films the median was 0.8 too, but that range was 0.5 to 1.6, and it predicted the changes between one laboratory's films no better than assuming none. In–Zn and In–Ga–Zn oxides read 0.45 to 0.75, and no oxide of Hf or Zr could be checked. Other temperatures are nearly unchecked, and the cold values can be much lower still, as Si₃N₄'s was at 100 K.", "at_300_k_w_per_m_k": 0.846, "along_x_y_and_z_at_300_k_w_per_m_k": [0.791, 0.904, 0.843], "by_temperature_w_per_m_k": {"100 K": 0.37, "150 K": 0.541, "200 K": 0.673, "250 K": 0.772, "300 K": 0.846, "400 K": 0.946, "500 K": 1.01, "600 K": 1.04}}, "dielectric_response": {"method": "Perturbation theory in r²SCAN+rVV10 by our DFT code, on a shifted 2×2×2 mesh, with the ions' part from the harmonic modes at Γ. One soft mode can dominate that part in a cell.", "known_error": "These weren't themselves checked against measurements. In 356 oxide cells both constants were a median 2% above those of a method in VASP, whose static constant erred by about 25% against measured oxides. That one was 1.6 to 1.8 times too high for five of nine films with much La or Zr, and only 0.4 to 0.6 of the four highest measured constants, those of Nb₂O₅, SrTa₂O₆, LaLuO₃ and a bismuth borate.", "electronic_dielectric_constant": 3.43, "static_dielectric_constant": 9.57, "mean_born_charges_e": {"Al": 2.9, "Hf": 4.39, "N": -2.46, "O": -2.02, "Si": 3.36}}, "run_times": ["r²SCAN+rVV10 relaxation, perturbation theory with a field and Allen–Feldman sums in our DFT code (101 atoms): 516 s on 16 vCPUs (AMD EPYC)."]}